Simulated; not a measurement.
{"formula": "Ca6RhAu5", "space_group": "Immm", "property": "orbital make-up of the electronic states", "method": {"name": "r²SCAN, with Löwdin's projections of the states", "program": "our DFT code", "known_error": "In our tests on 61 crystals, our DFT code and VASP agreed within 0.05 eV on a centre and 1 point on a share nine times in ten, but another choice of orbitals often changes a share by 10 to 60% of itself, and typically moves a centre by 0.1 eV, or by 0.3 for an early metal's d and 0.7 for a metal's p."}, "notes": ["Our DFT code projects the states on free atoms' orbitals, made orthogonal by Löwdin's method, and our own script averages over energy, so counts and shares are approximate.", "A shell's centre is the mean energy of the middle 80% of its filled states, over all its element's atoms, and its marks are the means around their 10% and 90% points. Its count includes its share of the bonds, so a formally empty shell has one too.", "Energies are from the Fermi level, and states are counted down to −12 eV. A shell may have gaps between its marks, so its centre is a mean and needn't be a level. Weight in a distant band can pull a mark far out, and the centre too.", "Densities of states are of both spins, and are converged to about 5%, except beside narrow peaks and in dips. Those at the Fermi level are averaged over about 0.1 eV, so beside a steep edge they take in its tail.", "The empty d shell of Ca is projected on for the shares, and not for the counts.", "The d shell of Ca is wide enough to take in part of the neighbours' states, so its weight at the Fermi level can be too high.", "These states are calculated without spin–orbit coupling, which would split Au 5d."], "caution": "Some of these results are doubtful; see the notes after them.", "structure": {"cell": {"a": 5.035, "b": 7.207, "c": 15.08}, "sites": [["Ca", "4g", 0, 0.2405, 0], ["Ca", "8l", 0, 0.2551, 0.337], ["Rh", "2b", 0, 0.5, 0.5], ["Au", "2c", 0.5, 0.5, 0], ["Au", "4i", 0, 0, 0.1663], ["Au", "4j", 0.5, 0, 0.3335]], "relaxed_in": "r²SCAN", "starting_structure": "a calculated one from the Alexandria database"}, "values": {"filled_shells": {"Rh 4d": {"electrons_per_atom": 9.0, "centre_eV": -1.56, "lower_mark_eV": -2.1, "upper_mark_eV": -1.1}, "Au 5d": {"electrons_per_atom": 9.8, "centre_eV": -4.79, "lower_mark_eV": -5.3, "upper_mark_eV": -4.2}}, "states_at_the_fermi_level_per_eV_per_atom": 0.58, "mean_states_per_eV_per_atom_in_ranges_from_the_fermi_level": {"−1.5 to 0 eV": 0.46, "−0.3 to 0 eV": 0.48, "0 to 0.3 eV": 0.6, "0 to 1.5 eV": 0.54}, "shares_at_the_fermi_level_percent": {"Ca 3d": 52, "Rh 4d": 4, "Au 5d": 3, "the rest": 41}, "states_at_the_fermi_level_per_eV_per_atom_of_its_element": {"Ca 3d": 0.6, "Rh 4d": 0.31, "Au 5d": 0.038}}, "ground_state": {"method": "r²SCAN", "program": "our DFT code", "energy_above_hull_meV_per_atom": 45, "magnetic_order": "none"}, "notes_on_the_results": {"notes": ["Within 1.5 eV of the Fermi level the density of states, per eV and atom and averaged over about 0.1 eV, is highest (1.59) at the lower end of that range. Within 1.5 eV of the Fermi level it is lowest (0.20) at −0.90 eV.", "The rest of the states lies in shells that aren't named, such as most elements' outer s, or in no orbital, as between the atoms. At the Fermi level it is so large that the named shells are a poor description. Most metals' empty p shells aren't projected on, so their neighbours' counts and shares take in part of that weight."]}, "run_times": {"this_property": ["Our DFT code, r²SCAN single point with density of states, 2 runs (12 atoms, 8×8×8 k-mesh, 14×14×14 k-mesh for the density of states): 69 to 78 s each on 16 vCPUs (AMD EPYC).", "Of these, the runs added for the analysis of the shells (methods run: r²SCAN) used 18 vCPU-minutes.", "Of these, the runs added for the analysis of the Fermi level (methods run: r²SCAN) used 21 vCPU-minutes.", "A calculation may also rest on runs that weren't added for it."]}}